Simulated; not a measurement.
{"formula": "Tb5CuBi3", "space_group": "P-62m", "property": "altermagnetism and spin splitting", "method": {"name": "r²SCAN+rVV10", "program": "our DFT code", "known_error": "Its classing of a given order agreed with a second analysis for all 137 antiferromagnets in our tests, so it is as sure as the calculated order and structure."}, "notes": ["These values belong to the calculated collinear order, which may well not be the real one, and another order would have others.", "The values leave out spin–orbit coupling.", "The remaining notes are on the crystal's structure and ground state.", "Tb is calculated as trivalent, with its 4f electrons held in the core, so their moment and levels are left out. Its PAW file is pslibrary's, regenerated with an added f projector that was set by agreement with VASP.", "The ground state's values with spin–orbit coupling are our DFT code's without it, plus the changes that VASP finds in r²SCAN, since our DFT code can't add it with our PAW files that hold 4f electrons in the core."], "caution": "The crystal's structure or ground state is in some doubt; see the notes after the results.", "structure": {"cell": {"a": 9.267, "c": 6.363}, "sites": [["Tb", "3f", 0.2452, 0, 0], ["Tb", "3g", 0.737, 0, 0.5], ["Tb", "4h", "1/3", "2/3", 0.2504], ["Cu", "2e", 0, 0, 0.2879], ["Bi", "3f", 0.6109, 0, 0], ["Bi", "3g", 0.3818, 0, 0.5]], "relaxed_in": "r²SCAN+rVV10", "starting_structure": "a calculated one from the Materials Project"}, "values": {"is_altermagnet_without_4f_moments": false, "largest_spin_moment_within_a_sphere_without_4f_moments_μB": 0.16}, "ground_state": {"method": "r²SCAN+rVV10", "program": "our DFT code", "energy_above_hull_meV_per_atom": 29, "magnetic_order_without_4f_moments": "antiferromagnetic", "kind_of_order_is_decided_in_this_method": false}, "notes_on_the_results": {"notes": ["In the calculated order, spins are opposed in half of the Tb3–Tb3 pairs at 3.18 Å. An element's sites are numbered as they come in the structure. The real crystal's pattern can be another.", "It isn't an altermagnet, since a translation takes one spin's atoms to the other's, which makes the two spins' bands the same at every k-point. None of the orders that were searched is one.", "The class leaves out the moments of the 4f electrons that are held in the core, and so holds only while those have no order of their own. It has no other spins that could order above them, so the real order is theirs, and may be of another class.", "The remaining notes are on the crystal's structure and ground state.", "The crystal's relaxation began in space group P6_3/mcm with 18 atoms in the primitive cell, and didn't keep that symmetry.", "The magnetic order is undecided, since the lowest states are too close to rank with confidence. DFT often gives a metal weak moments, outside its 4f shells, that the real one lacks, so this one's may not be real. In the real crystal, ordered 4f spins can induce such weak moments, and set their order."]}}